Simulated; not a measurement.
{"material": "amorphous SiO₂/largely crystalline HfO₂ with an oxide layer of 75% Ce and 25% Ac", "family": "dipole layers between amorphous silica and largely crystalline hafnia", "design": {"dopant": "Ac", "codopant": "Ce", "share": 75}, "added_cations_1e14_per_cm2": {"Ac": 1.81, "Ce": 5.44}, "method": "Learned potentials made this structure. NEP89 quenched the two films, and PET-MAD relaxed them, and then, with every mass set to 25 u, melted the middle of the stack at 5000 K, held it at 3200 K for 4.5 ps, cooled it to 1400 K in 9 ps and then to 100 K, and relaxed it. r²SCAN at 500 eV (PAW, Γ point, dipole correction) then relaxed it for up to 12 steps, towards 0.12 eV/Å. Atoms tagged 0 stayed where the potentials put them, and those tagged 2 moved as one body. The undoped stacks' and crystalline oxides' values were calculated beforehand in the DFT code, with the same PAW files. A threshold shift is the vacuum step of a blank, which is the same stack with a layer of HfO₂, less this stack's.", "check_against_measurements": "This method missed its check: for six elements, differences between mean shifts were 0.32 V off, where 0.25 was allowed and predicting no change gives 0.44. That supports a large change's direction, and not its size. The other quantities are unchecked. No measured shift was compared for Ac. No measured shift was compared for Ce.", "limits": "There is no silicon channel, gate metal or fixed charge, and the layer was put at the interface by hand. The potentials have no explicit long-range electrostatics. PET-MAD's energies favour large dipoles more than r²SCAN's do, so it probably exaggerates differences between layers. The slab's free faces can set its gap. The melt's height is fixed by an assumed volume for each oxide, which the added thickness mostly repeats.", "note": "This is one small glass. Its step scatters from glass to glass by 0.6 to 1.2 V, depending on the layer, so only the mean of many is a prediction. A state's shares are as the DFT code divides it among the atoms, and another division would give other shares.", "zero_of_the_shifts": "The blank only adds HfO₂ to HfO₂, which should shift nothing, yet its vacuum step lies 0.26 ± 0.05 V from that of the stack with no layer, for an unknown cause. So the zero of these shifts is unsure by about that much, and those from the blank were mostly more negative than the measured ones.", "threshold_shift_of_all_cells_V": {"mean": -0.595, "standard_error": 0.069, "cells": 121, "mean_from_the_stack_with_no_layer": -0.328}, "r2SCAN": {"vacuum_step_hafnia_less_silica_eV": -0.616, "slab_gap_eV": 1.587, "highest_filled_state_shares": {"O": 0.95, "Si": 0.0, "Hf": 0.05, "Ac": 0.0, "Ce": 0.0}, "lowest_empty_state_shares": {"O": 0.04, "Si": 0.0, "Hf": 0.0, "Ac": 0.0, "Ce": 0.96}, "threshold_shift_V": -0.65, "largest_force_left_eV_per_angstrom": 0.101, "dopants": {"Ac": {"effective_coordination_number": 6.56, "oxygen_bond_angstrom": 2.598, "share_of_its_oxygens_on_Si": 0.31, "share_of_its_oxygens_on_Hf": 0.54}, "Ce": {"effective_coordination_number": 5.34, "oxygen_bond_angstrom": 2.253, "share_of_its_oxygens_on_Si": 0.32, "share_of_its_oxygens_on_Hf": 0.45}}, "Si_O_Si_bridges": 44, "oxygens_on_one_Si": 8, "O_O_bonds": 0}, "structure_from_the_learned_potentials": {"cell_angstrom": [10.5, 10.5, 30.0], "elements": "O O Si O O O O O O Si Si O Si Si Si O O O Si O O O Si O O O Si Si O O Si O O O Si O Si O O Si O O O O O Si O Si O Si Si O O Si Si Si O O O O O Si O O O O Si Si O O O O Hf O O Hf Hf O O Hf O O O Hf O O O O O O O O O Hf O O O Hf Hf O O Hf O Hf O O Hf O Hf O Hf O O O Hf O Hf Hf O O O O O Hf Hf O Hf Hf Hf Hf O O O O O O Hf O O O O Hf O O O Ac Ce Ce O O O Ac Ce O O O O O O Ce O O O Ce Ce O O", "tags": "01111011100000101111101111100001011011100010001001100011011011101101010121122121111122211211222211222111122221212111122222112112111111221122222211111111111111111111111", "positions_angstrom": [[4.499, 5.243, 8.233], [2.052, 2.66, 9.798], [2.862, 5.24, 14.351], [4.574, 1.57, 14.573], [1.271, 4.71, 11.307], [5.368, 9.921, 8.063], [3.524, 5.776, 12.921], [7.154, 9.674, 11.591], [9.01, 5.374, 11.095], [0.792, 3.009, 8.883], [7.914, 2.068, 6.609], [8.447, 5.785, 8.742], [2.76, 0.124, 5.869], [0.438, 2.083, 6.098], [7.779, 5.813, 10.19], [2.792, 8.955, 5.455], [9.725, 3.483, 12.468], [7.324, 7.28, 10.687], [10.292, 4.959, 11.994], [6.439, 4.864, 10.121], [8.249, 7.842, 13.132], [0.823, 3.657, 5.714], [3.424, 9.701, 11.505], [6.008, 1.033, 10.073], [6.492, 1.501, 12.74], [5.663, 7.541, 12.71], [1.554, 1.312, 12.605], [3.788, 9.513, 8.256], [1.086, 4.467, 8.164], [6.609, 2.054, 5.604], [2.963, 7.455, 6.286], [4.52, 6.575, 10.527], [4.731, 3.863, 5.979], [6.233, 9.946, 14.404], [4.856, 5.158, 9.817], [4.02, 1.155, 5.45], [2.467, 3.594, 11.055], [10.391, 6.2, 13.004], [3.238, 8.199, 12.081], [8.201, 5.135, 7.285], [9.337, 1.757, 5.856], [6.716, 5.608, 6.716], [0.245, 1.304, 11.659], [8.079, 3.522, 7.313], [2.84, 0.066, 7.488], [6.01, 0.874, 8.478], [2.534, 2.594, 12.321], [5.057, 2.26, 6.136], [9.622, 5.495, 6.515], [9.638, 2.362, 11.258], [6.956, 0.774, 11.363], [3.342, 8.028, 7.763], [1.396, 0.926, 5.408], [5.08, 5.308, 6.704], [9.444, 7.123, 13.971], [4.23, 6.95, 12.063], [7.493, 1.018, 7.8], [2.132, 10.417, 12.074], [8.303, 1.552, 11.017], [1.676, 6.366, 6.303], [3.93, 4.118, 10.63], [5.412, 0.618, 13.595], [9.967, 3.04, 9.81], [4.261, 6.503, 5.905], [3.553, 9.663, 9.888], [5.643, 9.543, 17.037], [0.707, 5.04, 6.652], [7.098, 8.125, 12.047], [0.707, 1.94, 7.681], [1.197, 1.247, 14.155], [5.08, 1.998, 7.749], [0.404, 2.542, 18.781], [9.108, 4.684, 23.053], [5.567, 7.498, 20.658], [5.616, 10.173, 20.787], [3.856, 2.097, 24.158], [7.356, 2.098, 24.16], [0.273, 7.674, 18.895], [5.605, 6.046, 24.533], [2.079, 8.959, 19.116], [2.15, 10.195, 20.891], [2.122, 7.513, 20.593], [9.086, 7.493, 20.731], [9.104, 8.944, 19.216], [0.352, 8.821, 22.777], [9.109, 3.242, 24.582], [3.856, 8.82, 22.774], [2.064, 4.969, 20.916], [5.752, 6.533, 16.04], [3.86, 6.098, 22.574], [5.469, 3.844, 17.257], [9.12, 8.978, 17.096], [7.35, 8.819, 22.775], [9.101, 9.933, 23.06], [7.354, 6.1, 22.574], [9.102, 0.798, 24.532], [6.834, 1.716, 16.188], [0.319, 6.38, 20.515], [5.604, 9.936, 23.063], [7.361, 3.57, 22.766], [2.105, 3.24, 24.576], [0.383, 1.112, 20.426], [5.619, 2.181, 20.712], [5.699, 3.662, 19.313], [9.356, 3.987, 16.96], [0.357, 6.101, 22.573], [5.609, 4.686, 23.051], [5.605, 0.801, 24.539], [0.353, 7.343, 24.163], [9.079, 10.218, 20.904], [3.855, 7.344, 24.163], [7.482, 10.371, 18.828], [9.1, 8.488, 24.587], [7.335, 7.836, 18.932], [9.127, 3.735, 19.146], [2.054, 4.32, 17.229], [7.348, 6.387, 20.434], [0.355, 2.097, 24.156], [2.104, 6.044, 24.529], [3.859, 3.568, 22.764], [2.104, 0.798, 24.53], [0.352, 0.849, 22.573], [5.673, 4.966, 20.924], [7.416, 1.123, 20.441], [7.351, 7.344, 24.164], [7.391, 5.059, 18.888], [2.071, 3.718, 19.25], [2.104, 9.932, 23.058], [5.606, 8.947, 19.097], [3.862, 6.439, 20.5], [9.908, 1.059, 16.077], [9.092, 4.949, 20.886], [2.117, 2.219, 20.67], [0.32, 5.086, 18.99], [3.862, 0.849, 22.575], [2.104, 8.487, 24.585], [3.846, 1.069, 20.435], [3.422, 9.758, 15.277], [7.352, 0.85, 22.576], [0.357, 3.57, 22.762], [5.602, 8.491, 24.592], [2.108, 4.684, 23.051], [9.105, 6.046, 24.531], [5.607, 3.244, 24.577], [1.446, 4.465, 14.482], [7.277, 4.249, 15.8], [4.886, 8.344, 15.282], [1.122, 9.957, 15.615], [8.845, 6.154, 15.127], [3.914, 7.659, 18.697], [4.045, 4.388, 15.067], [0.314, 6.478, 16.727], [0.684, 2.817, 16.041], [2.787, 6.594, 15.341], [9.169, 2.242, 20.626], [10.455, 8.172, 14.692], [2.215, 1.335, 16.646], [3.885, 2.45, 18.841], [4.637, 10.394, 12.329], [7.849, 0.004, 16.438], [0.382, 10.217, 18.991], [3.778, 10.273, 18.838], [3.892, 4.962, 19.129], [4.056, 5.486, 16.956], [4.328, 1.224, 16.671], [7.397, 2.554, 18.918], [1.73, 8.644, 17.082]]}, "structure_after_r2SCAN": {"cell_angstrom": [10.5, 10.5, 30.0], "elements": "O O Si O O O O O O Si Si O Si Si Si O O O Si O O O Si O O O Si Si O O Si O O O Si O Si O O Si O O O O O Si O Si O Si Si O O Si Si Si O O O O O Si O O O O Si Si O O O O Hf O O Hf Hf O O Hf O O O Hf O O O O O O O O O Hf O O O Hf Hf O O Hf O Hf O O Hf O Hf O Hf O O O Hf O Hf Hf O O O O O Hf Hf O Hf Hf Hf Hf O O O O O O Hf O O O O Hf O O O Ac Ce Ce O O O Ac Ce O O O O O O Ce O O O Ce Ce O O", "tags": "01111011100000101111101111100001011011100010001001100011011011101101010121122121111122211211222211222111122221212111122222112112111111221122222211111111111111111111111", "positions_angstrom": [[4.499, 5.243, 8.233], [2.069, 2.641, 9.772], [3.027, 5.181, 14.369], [4.602, 1.452, 14.578], [1.308, 4.678, 11.278], [5.368, 9.921, 8.063], [3.627, 5.754, 12.932], [7.232, 9.646, 11.596], [9.025, 5.323, 11.088], [0.792, 3.009, 8.883], [7.914, 2.068, 6.609], [8.447, 5.785, 8.742], [2.76, 0.124, 5.869], [0.438, 2.083, 6.098], [7.799, 5.791, 10.194], [2.792, 8.955, 5.455], [9.762, 3.482, 12.479], [7.382, 7.261, 10.706], [10.334, 4.944, 11.961], [6.456, 4.853, 10.117], [8.312, 7.799, 13.171], [0.823, 3.657, 5.714], [3.45, 9.665, 11.504], [6.042, 1.008, 10.075], [6.51, 1.452, 12.734], [5.723, 7.515, 12.702], [1.614, 1.286, 12.642], [3.788, 9.513, 8.256], [1.086, 4.467, 8.164], [6.609, 2.054, 5.604], [2.963, 7.455, 6.286], [4.546, 6.569, 10.513], [4.731, 3.863, 5.979], [6.298, 9.874, 14.385], [4.874, 5.147, 9.813], [4.02, 1.155, 5.45], [2.5, 3.557, 11.034], [10.47, 6.2, 12.938], [3.268, 8.161, 12.078], [8.201, 5.135, 7.285], [9.337, 1.757, 5.856], [6.716, 5.608, 6.716], [0.276, 1.296, 11.734], [8.079, 3.522, 7.313], [2.84, 0.066, 7.488], [6.01, 0.874, 8.478], [2.577, 2.569, 12.306], [5.057, 2.26, 6.136], [9.622, 5.495, 6.515], [9.674, 2.338, 11.286], [6.999, 0.742, 11.36], [3.342, 8.028, 7.763], [1.396, 0.926, 5.408], [5.08, 5.308, 6.704], [9.572, 7.106, 13.96], [4.285, 6.935, 12.054], [7.493, 1.018, 7.8], [2.173, 10.396, 12.082], [8.343, 1.529, 11.034], [1.676, 6.366, 6.303], [3.959, 4.096, 10.618], [5.46, 0.533, 13.586], [9.991, 3.013, 9.833], [4.261, 6.503, 5.905], [3.554, 9.644, 9.885], [5.907, 9.343, 17.023], [0.707, 5.04, 6.652], [7.172, 8.102, 12.068], [0.707, 1.94, 7.681], [1.327, 1.224, 14.208], [5.08, 1.998, 7.749], [0.685, 2.349, 18.799], [9.414, 4.482, 23.039], [5.87, 7.3, 20.641], [5.913, 9.972, 20.775], [4.163, 1.895, 24.145], [7.663, 1.896, 24.147], [0.564, 7.486, 18.899], [5.912, 5.844, 24.52], [2.371, 8.75, 19.116], [2.448, 9.995, 20.873], [2.423, 7.308, 20.586], [9.376, 7.299, 20.715], [9.405, 8.754, 19.206], [0.659, 8.618, 22.763], [9.416, 3.04, 24.569], [4.162, 8.618, 22.76], [2.356, 4.767, 20.912], [5.956, 6.418, 16.009], [4.167, 5.896, 22.561], [5.713, 3.756, 17.255], [9.442, 8.87, 17.081], [7.657, 8.616, 22.762], [9.407, 9.73, 23.046], [7.661, 5.898, 22.561], [9.408, 0.596, 24.519], [6.838, 1.49, 16.291], [0.616, 6.179, 20.505], [5.91, 9.734, 23.05], [7.667, 3.367, 22.753], [2.412, 3.037, 24.563], [0.68, 0.913, 20.419], [5.91, 1.989, 20.696], [5.995, 3.468, 19.293], [9.683, 3.837, 16.933], [0.663, 5.898, 22.56], [5.915, 4.484, 23.038], [5.912, 0.599, 24.526], [0.66, 7.141, 24.15], [9.38, 10.024, 20.877], [4.161, 7.142, 24.149], [7.746, 10.172, 18.819], [9.407, 8.286, 24.574], [7.634, 7.634, 18.903], [9.434, 3.536, 19.156], [2.348, 4.1, 17.221], [7.652, 6.187, 20.411], [0.661, 1.894, 24.143], [2.411, 5.842, 24.516], [4.165, 3.366, 22.751], [2.411, 0.595, 24.516], [0.659, 0.647, 22.56], [5.987, 4.768, 20.895], [7.709, 0.935, 20.436], [7.658, 7.142, 24.15], [7.7, 4.868, 18.838], [2.362, 3.52, 19.261], [2.411, 9.729, 23.044], [5.904, 8.739, 19.098], [4.162, 6.234, 20.498], [10.067, 0.923, 16.113], [9.39, 4.751, 20.866], [2.43, 2.02, 20.655], [0.635, 4.89, 18.976], [4.169, 0.647, 22.562], [2.411, 8.285, 24.572], [4.15, 0.862, 20.424], [3.6, 9.646, 15.377], [7.658, 0.648, 22.563], [0.663, 3.367, 22.749], [5.908, 8.288, 24.578], [2.415, 4.481, 23.038], [9.411, 5.844, 24.518], [5.914, 3.042, 24.564], [1.572, 4.484, 14.545], [7.544, 4.22, 15.874], [5.031, 8.206, 15.277], [1.214, 9.853, 15.746], [9.043, 6.105, 15.124], [4.209, 7.444, 18.685], [4.207, 4.284, 15.015], [0.579, 6.33, 16.675], [0.949, 2.707, 16.058], [3.008, 6.515, 15.384], [9.463, 2.049, 20.628], [10.604, 8.153, 14.64], [2.367, 1.156, 16.704], [4.203, 2.227, 18.799], [4.687, 10.319, 12.315], [8.043, -0.153, 16.473], [0.686, 10.031, 18.973], [4.076, 10.059, 18.828], [4.161, 4.748, 19.136], [4.276, 5.312, 16.962], [4.555, 0.998, 16.677], [7.7, 2.363, 18.907], [1.984, 8.469, 17.088]]}, "run_times": ["melt and quench of 2 cells with the learned potential PET-MAD, 64 runs (167 atoms): 2,176 to 5,663 s each on 4 vCPUs (AMD EPYC, Intel Xeon).", "r²SCAN relaxation, 126 runs (167 atoms): 623 to 8,731 s each on 16 vCPUs (AMD EPYC, Intel Xeon).", "HSE06 single point, 4 runs (167 atoms): 1,169 to 1,828 s each on 16 vCPUs (AMD EPYC, Intel Xeon).", "r²SCAN relaxation, with no result as it passed its time limit: 21,604 s on 16 vCPUs (Intel Xeon)."]}